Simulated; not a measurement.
{"fragment": "Al(CH3)2", "formula": "AlC2H6", "covered_by": "iPr-dad*, 2 in the cell, or 1.2 a nm²", "abbreviations": {"iPr-dad": "1,4-diisopropyl-1,4-diazabutadiene, C8H16N2"}, "face": "NiAl(110)", "about": "Part of a network of reactions for the thermal atomic layer deposition of NiAl on itself. The slab was cut from the crystal at rev-vdW-DF2's lattice (a = 2.881 Å), and is 6.2 Å thick, with its lowest 50% of atoms held and Al and Ni outermost. In rev-vdW-DF2 it had the lowest surface energy of 8 endings of 5 low-index faces that aren't polar, each in its smallest cell, at chemical potentials midway between those of the film's equilibria with its two neighbouring solids. In rev-vdW-DF2's tests of this slab with Cl, CO and an adatom, a finer k-mesh than the energies' moved an energy of adsorption by up to 0.02 eV (1.2%), a wider cell (where the site was the same) by 0.01 eV (1.1%), and more held layers by 0.04 eV (2.9%), where the percentages are of those energies' mean size.", "method": "Plane-wave PAW DFT in our DFT code. rev-vdW-DF2 made the structures and vibrations, from starts that learned potentials proposed, and r²SCAN+rVV10, optB88-vdW and RPBE are single points on those structures. optB88-vdW is close kin to rev-vdW-DF2, so their agreement shows little. RPBE has no dispersion, so it binds large fragments too weakly, to the slab and to each other. A star marks what is adsorbed. Energies are electronic, with no zero-point energy unless they say so. PET-MAD ran with D3 dispersion. The slab is Al56Ni56, with its lowest 56 atoms held, in a cell of 1.64 nm² by 25 Å, with a dipole correction. Its k-mesh is 2×2 shifted for structures and 3×3 for energies, which are extrapolated from a Gaussian smearing of 0.2 eV. Each energy had a search for lower electronic states. rev-vdW-DF2's also tested for a magnet, and the other methods have spin only where it found one. In a bond or a structure the slab's atoms are marked (s) and the layer's (l), and z is from the slab's highest atom under the layer alone. Atoms count as bonded within 1.22 times the sum of their covalent radii plus 0.1 Å, and hollows of different stacking aren't told apart. Wavenumbers are with the slab held still, so by the reduced mass the stretch of a bond to one of its atoms is too low, by up to about half where that atom is much the lighter. The layer is held still too, so the stretch of a heavy atom's bond to one of its light atoms can be several times too low. The layer's copies are spectators, and whatever the equation names is added to them. Every structure has that same count, which stay whole on the slab but are arranged anew, and its energy is taken against the layer alone, as its own search arranged it, which needn't be the lowest way. What is added can squeeze the spectators into the rest of a small cell, which can cost more than on a wide face at this coverage. Only a metal atom that is added, bare or in a complex, may bond to spectators, and not if one of its ligands is their like. Any other bond to one counts as another species, and so as another step. Whether such a layer would form, or last at a process's temperature, isn't tested here.", "the_layer_alone_in_rev-vdW-DF2": {"copies_by_their_bonds": {"C to 1 Ni; N to 1 Al; N to 1 Al and 1 Ni": 2}}, "known_errors": ["Against 9 binding energies of H, O and small molecules on Ru, Rh and Ir, derived from measurements, the mean absolute error was 0.33 eV (29% of the mean size) in rev-vdW-DF2, 0.49 (43%) in r²SCAN+rVV10, 0.33 (29%) in optB88-vdW and 0.29 (25%) in RPBE. In rev-vdW-DF2, all of them were too strong. RPBE's error is mostly that of NH₃ and two alkanes, which it binds too weakly or not at all. In rev-vdW-DF2, 7 differences between them of over 0.2 eV (0.61 on average) were 25% off, and 100% had the right sign. So rev-vdW-DF2 missed our pass mark (0.2 eV and 25%, with differences under 50% off and 85% right in sign). Trends between faces are barely tested. No measured case had a halogen, a precursor or a large ligand, or was on Mo or a compound.", "In all 26 whole reactions that were checked against tabulated enthalpies (of metal halides, carbonyls and RuO₄), all four methods put the way from the gaseous precursor to the film too far uphill, by a mean 1.6 to 1.9 eV a molecule (47% to 57% of the mean size). Their spread doesn't show this error, and how it's shared among the steps is unknown.", "That check is of clean faces. Among spectators only two values were checked, water's binding among O on Ru and CO's barrier to burning among O on Rh (with 0.44 of a layer, against the measured 0.5), and the mean absolute error was 0.18 eV (20% of the mean size) in rev-vdW-DF2, 0.33 (37%) in r²SCAN+rVV10, 0.18 (21%) in optB88-vdW and 0.27 (30%) in RPBE. These are too few for a pass.", "A lower arrangement may exist. A fragment that is no step's reactant has seldom had such a start.", "Of 161 random states and tops on covered faces, a search twice as long from another seed found one lower by over 0.1 eV for 29 (18%), by 1.12 eV at most, and only a higher one for 25. It found one for 1 of the 2 that had none.", "In 14 random cases with no spin in the narrower cells, VASP's r²SCAN+rVV10 gave the saddles' heights over their two ends within 0.008 eV of this program's on average (1.0% of their mean size), and 0.04 eV at worst."], "search": "The learned potential PET-MAD relaxed 70 starts, and then 32 changes to the lowest. Another learned potential relaxed the lowest again. DFT relaxed 4 of the proposed structures.", "reaction": "Al(solid) + 2 CH4(g) → Al(CH3)2* + H2(g)", "its_energy_eV": {"covered": {"rev-vdW-DF2": 0.1, "r²SCAN+rVV10": 0.04, "optB88-vdW": -0.1, "RPBE": 1.17, "range": "1.27 eV, 360% of their mean size (0.20 eV without RPBE)", "signs": "differ"}, "clean": {"rev-vdW-DF2": 0.21, "r²SCAN+rVV10": 0.18, "optB88-vdW": 0.07, "RPBE": 0.82}}, "rise_from_the_clean_face_eV": {"rev-vdW-DF2": -0.11, "r²SCAN+rVV10": -0.14, "optB88-vdW": -0.17, "RPBE": 0.35, "range": "0.52 eV, 270% of their mean size (0.06 eV without RPBE)", "signs": "differ, but only by RPBE's"}, "in_rev-vdW-DF2": {"bonded": "Al to 2 Al and 2 Ni", "bonded_on_the_clean_face": "Al to 2 Al and 2 Ni", "bonds_to_the_slab_Å": {"Al1–Ni(s)": [2.54, 2.54], "Al1–Al(s)": [2.93, 2.93]}, "own_bonds_Å": {"Al1–C2": 2.0, "C2–H3": 1.1, "C2–H4": 1.11, "C2–H5": 1.1, "Al1–C6": 2.0, "C6–H7": 1.1, "C6–H8": 1.11, "C6–H9": 1.1}, "bader_charge_e": 0.43, "bader_charges_e": {"Al1": 1.92, "C2": -0.69, "H3": -0.01, "H4": -0.02, "H5": -0.02, "C6": -0.69, "H7": -0.02, "H8": -0.02, "H9": -0.01}, "work_function_eV": {"the_layer_alone": 3.62, "with_it": 3.72}, "wavenumbers_cm-1": "65 71 78 116 140 146 158 169 222 544 562 565 608 628 721 1148 1156 1381 1388 1389 1401 2895 2895 2964 2966 2996 2996", "to_the_nearest_spectators_Å": ["H5–H(l) 2.61", "H7–H(l) 2.61"], "structure_Å": "Al1 0.00 0.00 1.83; C2 0.46 -1.54 3.03; H3 0.92 -2.43 2.57; H4 -0.49 -1.85 3.50; H5 1.13 -1.18 3.84; C6 -0.46 1.54 3.03; H7 -1.12 1.18 3.84; H8 0.49 1.86 3.50; H9 -0.92 2.43 2.57; Al(s) -1.21 1.70 -0.22; Al(s) 1.21 -1.70 -0.22; Ni(s) 1.13 0.75 -0.31; Ni(s) -1.13 -0.75 -0.31; H(l) 3.65 -1.83 3.80; H(l) -3.65 1.82 3.80"}, "notes": ["Some of the clean face's values are from a cell of another width."], "run_times": ["a search for a fragment's layers with the learned potential PET-MAD (268 atoms): 5,467 s on 16 vCPUs (AMD EPYC).", "anneals by molecular dynamics, and relaxations with a learned potential, and not DFT (164 atoms): 91 s on one shared H100.", "relaxations with a learned potential, and not DFT, 2 runs (164 to 173 atoms): 1 to 3 s each on one shared H100.", "rev-vdW-DF2 relaxation of a slab in our DFT code, 8 runs (164 to 173 atoms): 219 to 652 s each on 16 vCPUs (AMD EPYC, Intel Xeon).", "rev-vdW-DF2 single point on a slab in our DFT code, with a search for lower electronic states, 4 runs (164 to 173 atoms): 64 to 1,231 s each on 16 vCPUs (AMD EPYC, Intel Xeon).", "a search for a fragment's poses with the learned potential PET-MAD (121 atoms): 874 s on 16 vCPUs (Intel Xeon).", "a search for a fragment's poses among spectators with the learned potential PET-MAD (173 atoms): 686 s on 16 vCPUs (AMD EPYC).", "r²SCAN+rVV10 single point on a slab in our DFT code, with a search for lower electronic states, 2 runs (164 to 173 atoms): 257 to 1,015 s each on 16 vCPUs (AMD EPYC, Intel Xeon).", "optB88-vdW single point on a slab in our DFT code, with a search for lower electronic states, 2 runs (164 to 173 atoms): 161 to 332 s each on 16 vCPUs (Intel Xeon).", "RPBE single point on a slab in our DFT code, with a search for lower electronic states, 2 runs (164 to 173 atoms): 58 to 100 s each on 16 vCPUs (AMD EPYC, Intel Xeon).", "rev-vdW-DF2 force constants of an adsorbate by finite differences in our DFT code, 2 runs (173 atoms): 733 to 1,096 s each on 16 vCPUs (AMD EPYC, Intel Xeon)."]}